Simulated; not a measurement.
{"formula": "Cu2Ga2TeSe3", "space_group": "C2", "property": "piezoelectric response", "method": {"name": "r²SCAN, from the Berry phases and stresses of strained cells, the Born charges and the vibrations at Γ, at 0 K", "program": "dft", "known_error": "In our tests of r²SCAN on three crystals like wurtzite, d₃₃ was 2 to 20% from the measured one, and a soft crystal's coefficients, or those whose electrons' and atoms' parts largely cancel, can be much further off."}, "notes": ["The coefficients are the independent ones of one domain, in Voigt's notation, with x along a and y in the plane of a and b. e is for a held strain, and d for a free crystal.", "The values leave out spin–orbit coupling.", "The remaining notes are on the crystal's structure and ground state.", "r²SCAN puts Cu's and Ag's filled d levels too high, so such a compound's gap is typically 0.6 to 1.1 eV too narrow, and can close."], "caution": "Some of these results are doubtful; see the notes after them.", "structure": {"cell": {"a": 12.649, "b": 5.708, "c": 5.725, "beta": 116.44}, "sites": [["Cu", "4c", 0.1316, 0, 0.8687], ["Ga", "4c", 0.1282, 0.5234, 0.3879], ["Te", "2a", 0, 0.2505, 0], ["Se", "2b", 0, 0.77, 0.5], ["Se", "4c", 0.2498, 0.2641, 0.7513]], "relaxed_in": "r²SCAN", "starting_structure": "a calculated one from the Open Quantum Materials Database"}, "values": {"largest_longitudinal_e_C_per_m2": null, "largest_longitudinal_d_pC_per_N": null, "largest_shear_d_pC_per_N": null, "size_of_hydrostatic_d_pC_per_N": null, "largest_longitudinal_g_mV_m_per_N": null, "largest_thickness_coupling_k2_percent": null, "largest_shear_thickness_coupling_k2_percent": null, "largest_clamped_film_e31f_C_per_m2": null, "largest_harvesting_figure_GPa": null, "e_C_per_m2": null, "d_pC_per_N": null}, "ground_state": {"method": "r²SCAN", "program": "dft", "energy_above_hull_meV_per_atom": 14, "magnetic_order": "none"}, "notes_on_the_results": {"notes": ["The numbers that follow are only as calculated, and are too unsure to count as results. The response to a field didn't converge with the k-points. The DFT code puts the error of ε∞ at 0.91.", "Piezoelectric stress coefficients, with x along a and y in the plane of a and b: e₁₄ = 0.05, e₁₆ = −0.06, e₂₁ = −0.06, e₂₂ = 0.01, e₂₃ = 0.03, e₂₅ = 0.04, e₃₄ = 0.05 and e₃₆ = 0.04 C/m². Strain coefficients, for a free crystal, as calculated but too unsure to count: d₁₄ = 1.3, d₁₆ = −1.3, d₂₁ = −0.6, d₂₂ = 0.3, d₂₃ = 0.2, d₂₅ = 1.0, d₃₄ = 1.1 and d₃₆ = 0.9 pC/N.", "Elastic constants, with the atoms free and no field: C₁₁ = 106, C₁₂ = 51.9, C₁₃ = 38.1, C₂₂ = 91.4, C₂₃ = 52.3, C₃₃ = 105, C₄₄ = 42.0, C₅₅ = 27.8, C₆₆ = 42.0, C₁₅ = −11.5, C₂₅ = 0.5, C₃₅ = 11.1 and C₄₆ = −0.2 GPa.", "The longitudinal e is largest in size along (x, y, z) = (−0.77, 0.57, 0.29), at −0.08 C/m². Of that, −0.77 comes from the electrons with the atoms held, and +0.69 from the atoms' shifts.", "A plate's most nearly longitudinal thickness vibration has a coupling k² of up to 0.1%, with the plate's normal along (x, y, z) = (−0.76, 0.57, 0.30). Along it, the static permittivity with the cell held is 12.6, and the stiffness against stretching is 122 GPa. A shear thickness vibration's k² is up to 0.1%, with the normal along (x, y, z) = (−0.93, 0.00, 0.36).", "In a film that its substrate holds in the plane, the transverse coefficient e₃₁,f, which is the charge on its faces for a stretch in the plane, is up to 0.08 C/m² in size, with the film's normal along (x, y, z) = (0.91, 0.00, 0.41). The harvesting figure e₃₁,f²/ε is up to 0.1 GPa, with the normal along (x, y, z) = (0.91, 0.00, 0.41), where the film's relative permittivity is 13.2.", "In size, the largest longitudinal d is 1.0 pC/N, along (x, y, z) = (−0.78, 0.55, 0.31). The largest voltage coefficient g of a plate with electrodes on its faces, which is d over the free crystal's permittivity, both along its normal, is 8.6 mV m/N, along (x, y, z) = (−0.77, 0.55, 0.32). The largest shear coefficient of any cut is 1.8 pC/N in size, with the field along (x, y, z) = (0.91, 0.00, 0.41), and the shear in the plane normal to the field. The hydrostatic coefficient, which is the polarisation that an equal pressure on all sides gives, is 0.1 pC/N in size. For a field along the polar axis, in whichever sense gives the larger result, the least of the three principal strain coefficients is −0.5 pC/N. That is no further from zero than its error of 0.8 pC/N, so its sign isn't settled.", "No total e here reaches 0.1 C/m², and two programs' values can differ by 0.02 C/m², so e and the figures that follow from it are rough."]}, "run_times": {"this_property": ["r²SCAN DFPT Γ-point phonons, permittivity and Born charges with their ground state (8 atoms, 200 k-points, 1,280-point k-mesh for the field's response in a reduced basis): 22 min on 16 vCPUs (AMD EPYC).", "r²SCAN DFPT permittivity and Born charges with their ground state (8 atoms, 864 k-points, 3,640-point k-mesh for the field's response in a reduced basis): 19 min on 32 vCPUs (AMD EPYC).", "r²SCAN single point with Berry-phase polarisation, 9 runs (8 atoms, 8×8×8 k-mesh): 35 to 80 s each on 16 vCPUs, summing to 8.3 min.", "Together these used 18 vCPU-hours."]}}